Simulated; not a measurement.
{"formula": "Ag4Sn", "space_group": "I4/m", "property": "electric field gradients and quadrupole couplings", "method": {"name": "r²SCAN", "program": "dft", "known_error": "In our tests on 74 crystals, 83 quadrupole couplings of various elements lay typically 10% from the measured ones, and within 25% four times in five, though small ones can be far off."}, "notes": ["The gradients are for atoms at rest. Vzz is the tensor's principal value of largest size.", "Spin–orbit coupling is left out, which can move the gradients at and beside Sn. In our tests it moved some heavy elements' by next to nothing, and Bi's in Bi₂Se₃ by over half.", "The remaining notes are on the crystal's structure and ground state.", "r²SCAN puts grey tin, the reference for Sn, about 0.1 eV per atom too far below white tin, the metal (against the real difference in Mehl et al., arXiv:2010.07168). So a metal's formation energy can be about 0.1 eV too high for each Sn atom, as our fit to measured intermetallics also finds, with a wide scatter. That changes its energy above the hull only where elemental Sn is a competing phase."], "caution": "Some of these results are doubtful; see the notes after them.", "values": {"sites": {"Ag": {"Vzz_1e21_V_per_m2": 0.86, "asymmetry": 0.51, "Vzz_axis": "at right angles to c"}, "Sn": {"Vzz_1e21_V_per_m2": 1.49, "asymmetry": 0.0}}}, "structure": {"cell": {"a": 6.59, "c": 4.253}, "sites": [["Ag", "8h", 0.1955, 0.3981, 0], ["Sn", "2a", 0, 0, 0]], "relaxed_in": "r²SCAN", "starting_structure": "a calculated one, made by putting other elements into a structure from the Materials Project or the Crystallography Open Database and relaxing it with the learned potential PET-OMat"}, "ground_state": {"method": "r²SCAN", "program": "dft", "energy_above_hull_meV_per_atom": 26, "magnetic_order": "none"}, "notes_on_the_results": {"notes": ["At Ag, a coarser mesh of k-points changes the gradient by 7%.", "By Löwdin's projections, Ag's d orbitals hold 9.85 electrons, and dxy + dx²−y² − (dxz + dyz)/2 − dz² is +0.02, with z along the axis of Vzz. These counts move charge from anions to cations, so they compare only between sites with like neighbours, and to about 0.03 electron. A positive imbalance makes Vzz more positive, but uneven p orbitals, which aren't counted, often outweigh it.", "At Sn, a coarser mesh of k-points may change the gradient by up to a quarter, or by 0.04 × 10²¹ V/m² where it is small."]}, "run_times": {"this_property": ["r²SCAN single point with electric field gradients (5 atoms, 4,860 k-points): 13 s on 16 vCPUs (AMD EPYC).", "r²SCAN single point with electric field gradients (5 atoms, 2,048 k-points): 20 s on 4 vCPUs (AMD EPYC).", "r²SCAN single point (5 atoms, 1,215 k-points): 17 s on 4 vCPUs (AMD EPYC).", "Together these used 5.9 vCPU-minutes."]}}